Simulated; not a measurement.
{"formula": "GaSnSbO6", "space_group": "P-31c", "property": "relaxed structure and formation energy", "method": {"name": "r²SCAN", "program": "dft", "known_error": "On oxides and halides in our tests, it missed measured formation enthalpies by 0.07 eV per atom and volumes by 1% on average. Its competing phases and elements may have used one too. Put on one zero, their energies agreed within 0.13 meV per atom in nine of ten, but about one magnetic run in fifty ended in another state."}, "notes": ["A learned potential took the relaxation's first steps, and DFT finished it. No distortion of lower symmetry was looked for, except any that an order of spins or orbitals brings, so the crystal may be unstable against one.", "The values with spin–orbit coupling rest on a further run, with no atom moved. All the others leave it out.", "The hull is built from a list of measured and predicted phases of these elements, in the same method. Most of those were relaxed by a learned potential and then loosely by DFT, which in a few left the potential's cell as it was.", "Our list of phases has no other structure of this formula, so none was compared.", "The gap of an oxide of Zn, Cd, In or tetravalent Sn in r²SCAN is often half the real one."], "structure": {"cell": {"a": 5.071, "c": 8.902}, "sites": [["Ga", "2c", "1/3", "2/3", 0.25], ["Sn", "2b", 0, 0, 0], ["Sb", "2d", "2/3", "1/3", 0.25], ["O", "12i", 0.0008, 0.3435, 0.1304]], "relaxed_in": "r²SCAN", "before_relaxation": {"source": "a calculated one from the Alexandria database", "space_group": "P-31c", "cell": {"a": 5.146, "c": 9.013}, "sites": [["Ga", "2c", "1/3", "2/3", 0.25], ["Sn", "2b", 0, 0, 0], ["Sb", "2d", "2/3", "1/3", 0.25], ["O", "12i", 0.0009, 0.3447, 0.1301]]}}, "values": {"formation_energy_eV_per_atom": -1.771, "energy_above_hull_meV_per_atom": 50, "cohesive_energy_eV_per_atom": 4.63, "band_gap_eV": 1.95, "gap_is_direct": true, "least_direct_gap_eV": 1.95, "density_g_per_cm3": 6.8, "volume_Å3_per_atom": 11.01, "magnetic_order": "none", "formation_energy_with_spin_orbit_eV_per_atom": -1.764, "band_gap_with_spin_orbit_eV": 1.95, "least_direct_gap_with_spin_orbit_eV": 1.95, "dimensions_of_bonding": 3, "is_polar": false, "nearest_neighbours_Å": {"Ga–O": 1.97, "Sb–O": 1.98, "Sn–O": 2.09}, "neighbours": {"Ga": "6 O at 1.97 Å [GaO₆ octahedron, angles 85 to 94°]", "Sn": "6 O at 2.09 Å [SnO₆ octahedron]", "Sb": "6 O at 1.98 Å [SbO₆ octahedron, angles 84 to 94°]", "O": "1 Ga at 1.97 Å, 1 Sb at 1.98 Å and 1 Sn at 2.09 Å"}, "shortest_distances_of_other_pairs_Å": {"Ga–Sb": 2.93, "Ga–Sn": 3.68, "Sn–Sb": 3.68}, "lowest_mixture_of_other_formulas": [{"formula": "GaSbO4", "space_group": "I4_1md", "share_of_atoms": 0.667, "formation_energy_eV_per_atom": -1.797, "structure_is_from": "OQMD"}, {"formula": "SnO2", "space_group": "P4_2/mnm", "share_of_atoms": 0.333, "formation_energy_eV_per_atom": -1.869, "structure_is_from": "the Materials Project"}], "energy_above_that_mixture_meV_per_atom": 50}, "notes_on_the_results": {"notes": ["Through its 6 O, Ga shares edges with 3 Sb, and corners with 6 Sn. Through its 6 O, Sn shares corners with 6 Ga and 6 Sb. Through its 6 O, Sb shares edges with 3 Ga, and corners with 6 Sn.", "The formation energy is relative to α-Ga, grey Sn, rhombohedral Sb and O₂ molecules.", "No moments survive from a start with parallel spins.", "The band gap is direct, at Γ. The valence bands are as high at a point near k = (0.17, 0, 0), to within 0.01 eV. Here k is in the reciprocal axes of the conventional cell."]}, "run_times": {"relaxation_and_ground_state": ["The learned potential PET-MAD, first guess at the structure, which DFT may not use (18 atoms): 15 s on 4 vCPUs (AMD EPYC).", "r²SCAN single point, 3 runs (18 atoms): from 9 s (48 k-points) to 18 s (320 k-points) on 4 vCPUs (AMD EPYC), summing to 39 s.", "r²SCAN relaxation (18 atoms, 48 k-points, 5 steps): 10 s on 4 vCPUs (AMD EPYC).", "r²SCAN single point with band energies, 3 runs (18 atoms, 48 k-points): from 10 s (bands at 15 k-points) to 18 s (bands at 51 k-points) on 4 vCPUs (AMD EPYC), summing to 40 s.", "r²SCAN+SOC single point with band energies (18 atoms, 48 k-points, bands at 8 k-points): 13 s on 16 vCPUs (AMD EPYC).", "Together these used 10 vCPU-minutes."]}}